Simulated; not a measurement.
{"formula": "Ba4Al3TiO4(PO4)4F4", "space_group": "P-1", "property": "relaxed structure and formation energy", "method": {"name": "r²SCAN", "program": "dft", "known_error": "On oxides and halides in our tests, it missed measured formation enthalpies by 0.07 eV per atom and volumes by 1% on average. Its competing phases and elements may have used any of our builds. Put on one zero, their energies agreed within 0.13 meV per atom in nine of ten, but about one magnetic run in fifty ended in another state."}, "notes": ["A learned potential took the relaxation's first steps, and DFT finished it. No distortion of lower symmetry was looked for, except any that an order of spins or orbitals brings, so the crystal may be unstable against one.", "The hull is built from a list of measured and predicted phases of these elements, in the same method. Most of those were relaxed by a learned potential and then loosely by DFT, which in a few left the potential's cell as it was.", "In our tests the cohesive energies of 22 transition metals missed by 0.4 eV per atom on average, and a compound carries its elements' errors in proportion.", "The states at the Fermi level are averaged over about 0.1 eV.", "A label such as Ba1 counts that element's sites, in the structure's order.", "Our list of phases has no other structure of this formula, so none was compared.", "The relaxed crystal is itself among the listed phases, one from the Materials Project.", "r²SCAN can give a metal moments that are too large, or that the real one lacks, and can choose the wrong order."], "caution": "Some of these results are doubtful; see the notes after them.", "values": {"formation_energy_eV_per_atom": -3.022, "energy_above_hull_meV_per_atom": 78, "cohesive_energy_eV_per_atom": 5.73, "band_gap_eV": 0.0, "states_at_fermi_level_per_eV_per_atom": 0.07, "unenhanced_sommerfeld_coefficient_mJ_per_K2_per_mol_of_atoms": 0.17, "density_g_per_cm3": 4.41, "volume_Å3_per_atom": 12.54, "magnetic_order": "ferrimagnetic", "kind_of_order_is_decided_in_this_method": false, "net_moment_μB_per_formula_unit": 1.0, "dimensions_of_bonding": 3, "is_polar": false, "nearest_neighbours_Å": {"P–O": 1.52, "Al–F": 1.8, "Al–O": 1.86, "Ti–O": 1.89, "Ba–F": 2.67}, "neighbours": {"Ba1": "2 F at 2.67 and 2.83 Å and 10 O at 2.74 to 3.38 Å [1 more O at 3.86 Å]", "Ba2": "2 F at 2.67 and 2.82 Å and 8 O at 2.73 to 3.16 Å [2 more O at 3.40 to 3.49 Å]", "Al1": "6 O (2 at 1.86, 2 at 1.87 and 2 at 1.96 Å) [AlO₆ octahedron, angles 85 to 95°]", "Al2 and Al3": "2 F at 1.80 to 1.82 Å and 4 O at 1.87 to 1.93 Å [AlF₂O₄ octahedron, angles 85 to 95°]", "Ti": "6 O (2 at 1.89, 2 at 1.97 and 2 at 2.01 Å) [TiO₆ octahedron]", "P1 and P2": "4 O at 1.52 to 1.57 Å", "O1 and O10": "1 P at 1.52 Å and 3 Ba at 2.78 to 2.94 Å", "O2": "2 Al at 1.87 and 1.89 Å (137° apart) and 1 Ba at 2.73 Å", "O3, O7 and O8": "1 P at 1.54 to 1.55 Å, 1 Al at 1.86 to 1.93 Å (P–O–Al 125 to 149°) and 1 Ba at 2.94 to 3.18 Å", "O4": "1 P at 1.54 Å, 1 Ti at 1.97 Å (P–O–Ti 145°) and 2 Ba at 3.16 and 3.38 Å", "O5": "1 P at 1.56 Å, 1 Al at 1.96 Å (P–O–Al 129°) and 2 Ba at 2.82 and 2.84 Å", "O6": "1 P at 1.57 Å, 1 Ti at 2.01 Å (P–O–Ti 128°) and 2 Ba at 2.80 and 2.82 Å", "O9": "1 Al at 1.87 Å, 1 Ti at 1.89 Å (Al–O–Ti 137°) and 1 Ba at 2.74 Å", "F1 and F2": "1 Al at 1.80 to 1.82 Å and 2 Ba at 2.67 to 2.83 Å"}, "shortest_distances_of_other_pairs_Å": {"Ba–P": 3.45, "Al–Al": 3.5, "Al–Ti": 3.5, "Ba–Al": 3.8, "Ba–Ti": 3.81}, "lowest_mixture_of_other_formulas": [{"formula": "BaTi(PO4)2", "space_group": "C2/m", "share_of_atoms": 0.333, "formation_energy_eV_per_atom": -2.97, "structure_is_from": "the Materials Project"}, {"formula": "Ba3Al2(PO4)4", "space_group": "P-1", "share_of_atoms": 0.243, "formation_energy_eV_per_atom": -3.02, "structure_is_from": "OQMD"}, {"formula": "Ba3Al2F12", "space_group": "Pnnm", "share_of_atoms": 0.149, "formation_energy_eV_per_atom": -4.107, "structure_is_from": "the Materials Project"}, {"formula": "Ba5(PO4)3F", "space_group": "P6_3/m", "share_of_atoms": 0.117, "formation_energy_eV_per_atom": -3.229, "structure_is_from": "the Materials Project"}, {"formula": "Al2O3", "space_group": "R-3c", "share_of_atoms": 0.116, "formation_energy_eV_per_atom": -3.308, "structure_is_from": "the Materials Project"}, {"formula": "O2", "space_group": "C2/m", "share_of_atoms": 0.042, "formation_energy_eV_per_atom": -0.028, "structure_is_from": "the Materials Project"}], "energy_above_that_mixture_meV_per_atom": 78}, "structure": {"cell": {"a": 5.192, "b": 6.997, "c": 12.705, "alpha": 90.15, "beta": 90.3, "gamma": 101.94}, "sites": [["Ba", "2i", 0.0442, 0.1902, 0.3007], ["Ba", "2i", 0.4549, 0.3104, 0.8026], ["Al", "1a", 0, 0, 0], ["Al", "1c", 0, 0.5, 0], ["Al", "1f", 0.5, 0, 0.5], ["Ti", "1h", 0.5, 0.5, 0.5], ["P", "2i", 0.0705, 0.701, 0.3853], ["P", "2i", 0.4315, 0.8033, 0.891], ["O", "2i", 0.0658, 0.7981, 0.2789], ["O", "2i", 0.0809, 0.2611, 0.9563], ["O", "2i", 0.1478, 0.8513, 0.4742], ["O", "2i", 0.1967, 0.4382, 0.5953], ["O", "2i", 0.2313, 0.9415, 0.8879], ["O", "2i", 0.2725, 0.563, 0.3821], ["O", "2i", 0.2911, 0.0699, 0.0883], ["O", "2i", 0.3502, 0.6512, 0.9793], ["O", "2i", 0.423, 0.2369, 0.4552], ["O", "2i", 0.4337, 0.7037, 0.7846], ["F", "2i", 0.0953, 0.4604, 0.133], ["F", "2i", 0.398, 0.0446, 0.6328]], "relaxed_in": "r²SCAN", "before_relaxation": {"source": "a calculated one from the Materials Project", "space_group": "P-1", "cell": {"a": 5.264, "b": 7.066, "c": 12.9, "alpha": 90.25, "beta": 90.23, "gamma": 101.99}, "sites": [["Ba", "2i", 0.0475, 0.1863, 0.3027], ["Ba", "2i", 0.4504, 0.3139, 0.8047], ["Al", "1a", 0, 0, 0], ["Al", "1c", 0, 0.5, 0], ["Al", "1f", 0.5, 0, 0.5], ["Ti", "1h", 0.5, 0.5, 0.5], ["P", "2i", 0.0712, 0.7005, 0.3849], ["P", "2i", 0.4302, 0.8043, 0.8898], ["O", "2i", 0.0683, 0.7957, 0.2788], ["O", "2i", 0.0713, 0.2587, 0.9567], ["O", "2i", 0.1499, 0.8538, 0.472], ["O", "2i", 0.1981, 0.4335, 0.5949], ["O", "2i", 0.2354, 0.9448, 0.8878], ["O", "2i", 0.2672, 0.5591, 0.3826], ["O", "2i", 0.2924, 0.0732, 0.0879], ["O", "2i", 0.3483, 0.6481, 0.9751], ["O", "2i", 0.4312, 0.238, 0.4556], ["O", "2i", 0.4321, 0.7084, 0.7826], ["F", "2i", 0.1055, 0.4572, 0.1314], ["F", "2i", 0.3931, 0.0483, 0.632]]}}, "notes_on_the_results": {"notes": ["Through its 10 O and 2 F, Ba1 shares faces with 2 Ba, edges with 2 Ba, 3 Al, 1 Ti and 4 P, and corners with 3 Ba, 1 Al, 1 Ti and 1 P. Through its 8 O and 2 F, Ba2 shares faces with 2 Ba, edges with 1 Ba, 2 Al, 1 Ti and 2 P, and corners with 3 Ba, 2 Al and 3 P. Through its 6 O, Al1 shares edges with 4 Ba, and corners with 2 Al (Al–O–Al 137°) and 4 P. Through its 4 O and 2 F, Al2 shares edges with 2 Ba, and corners with 4 Ba, 2 Al (Al–O–Al 137°) and 2 P. Through its 4 O and 2 F, Al3 shares edges with 4 Ba, and corners with 2 Ba, 2 Ti and 2 P. Through its 6 O, Ti shares edges with 4 Ba, and corners with 2 Ba, 2 Al and 4 P. Through its 4 O, P1 shares edges with 4 Ba, and corners with 1 Ba, 1 Al and 2 Ti. Through its 4 O, P2 shares edges with 2 Ba, and corners with 3 Ba and 3 Al.", "The formation energy is relative to bcc Ba, fcc Al, ω-Ti (lower in r²SCAN than its usual form), black P (measured enthalpies usually start from red P or else from white P, which lies higher), O₂ molecules and F₂ molecules.", "The magnetic order is undecided, since the lowest states are too close to rank with confidence.", "Any gap is under 0.05 eV. Its Fermi level lies about 0.2 eV below a gap of about 0.6 eV, with 1 hole between them for every 36 atoms. The crystal's carriers and moments are those of holes in its anions' p bands. A functional without exact exchange spreads such holes too far, and so can a hybrid on the same symmetric structure. A real crystal would probably trap them, on single anions or in bonds between two, and not be a magnetic metal."]}, "run_times": {"relaxation_and_ground_state": ["The learned potential PET-MAD, first guess at the structure, which DFT may not use (36 atoms): 17 s on 4 vCPUs (AMD EPYC).", "r²SCAN single point, 50 runs: from 13 s (36 atoms, 48 k-points, light settings) to 3.4 min (72 atoms, 96 k-points, spin-polarised) on 16 vCPUs (AMD EPYC), summing to 40 min.", "r²SCAN relaxation, 2 runs (spin-polarised, 7 steps): 94 s (36 atoms, 96 k-points) and 4.9 min (72 atoms, 60 k-points) on 16 vCPUs (AMD EPYC).", "r²SCAN single point with band energies, 2 runs (36 atoms, 192 k-points, spin-polarised): 3.4 min (bands at 83 k-points) and 5.2 min (bands at 274 k-points) on 16 vCPUs (AMD EPYC).", "Together these used 15 vCPU-hours."]}}